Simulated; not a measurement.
{"formula": "Te3Se", "space_group": "P4/mmm", "property": "Bader charges", "method": {"name": "r²SCAN+rVV10, with Bader's analysis of the density", "program": "our DFT code", "known_error": "In our tests on over 100 crystals, our DFT code's and VASP's mean charges of an element differed by 0.01 e in the median, and by about 0.3 e at most, in perchlorates, where our DFT code's match a calculation with all the electrons."}, "notes": ["Sites are numbered by element in the order of the structure's list, and are given only where an element's atoms differ by 0.05 e or more.", "A Bader charge is not an oxidation state: in a salt it's usually smaller, and in an alloy it also counts how the atoms share the space.", "Our own script averages the atoms' charges, and gives any maximum of the density on a bond between two like atoms of a non-metal or metalloid to those atoms.", "Electrons between the atoms, as in an electride, count as an atom's unless the density has a maximum there.", "The values leave out spin–orbit coupling."], "values": {"mean_charges_e": {"Te": 0.1, "Se": -0.31}, "charges_of_unlike_sites_e": {"Te1": 0.04, "Te2": 0.17, "Te3": 0.09}, "mean_basin_volumes_Å3": {"Te": 30.2, "Se": 26.9}}, "structure": {"cell": {"a": 4.363, "c": 6.178}, "sites": [["Te", "1a", 0, 0, 0], ["Te", "1b", 0, 0, 0.5], ["Te", "1c", 0.5, 0.5, 0], ["Se", "1d", 0.5, 0.5, 0.5]], "relaxed_in": "r²SCAN+rVV10", "starting_structure": "a calculated one from the Alexandria database"}, "ground_state": {"method": "r²SCAN+rVV10", "program": "our DFT code", "energy_above_hull_meV_per_atom": 128, "magnetic_order": "none"}, "run_times": {"this_property": ["Our DFT code, r²SCAN+rVV10 single point with Bader charges (4 atoms, 1,792 k-points): 21 s on 4 vCPUs (Intel Xeon)."]}}